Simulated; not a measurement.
{"formula": "RbKCdPb", "space_group": "Ama2", "property": "relaxed structure and formation energy", "method": {"name": "r²SCAN", "program": "our DFT code", "known_error": "On alloys and other crystals with few anions or none in our tests, it missed measured formation enthalpies by 0.05 eV per atom and volumes by 1.5% on average. Its competing phases and elements may have used any of our builds. Put on one zero, their energies agreed within 0.13 meV per atom in nine of ten, but about one magnetic run in fifty ended in another state."}, "notes": ["A learned potential took the relaxation's first steps, and DFT finished it. No distortion of lower symmetry was looked for, except any that an order of spins or orbitals brings, so the crystal may be unstable against one.", "The values with spin–orbit coupling rest on a further run, with no atom moved. All the others leave it out. In our tests on six compounds, our DFT code and VASP differed by 0.01 eV per atom on average in the coupling's effect on the formation energy.", "The hull is built from a list of measured and predicted phases of these elements, in the same method. Most of those were relaxed by a learned potential and then loosely by DFT, which in a few left the potential's cell as it was.", "Without spin–orbit coupling, which lowers free atoms of Tl, Pb, Bi and Po, the cohesive energy is too high.", "The formation energy is relative to bcc Rb, bcc K, hcp Cd and fcc Pb.", "Our list of phases has no other structure of this formula, so none was compared.", "Without spin–orbit coupling, the gap in r²SCAN of a compound of Pb, Bi or Po can be far wider than the real one, as it is in PbTe and Bi₂Te₃."], "caution": "Some of these results are doubtful; see the notes after them.", "values": {"formation_energy_eV_per_atom": -0.266, "energy_above_hull_meV_per_atom": 3, "cohesive_energy_eV_per_atom": 1.64, "band_gap_eV": 0.25, "gap_is_direct": false, "least_direct_gap_eV": 0.49, "density_g_per_cm3": 4.5, "volume_Å3_per_atom": 41.0, "magnetic_order": "none", "formation_energy_with_spin_orbit_eV_per_atom": -0.281, "band_gap_with_spin_orbit_eV": 0.3, "least_direct_gap_with_spin_orbit_eV": 0.57, "dimensions_of_bonding": 3, "is_polar": true, "nearest_neighbours_Å": {"Cd–Pb": 2.85, "K–Pb": 3.82, "Rb–Pb": 3.85}, "neighbours": {"Rb": "4 Pb (1 at 3.85, 1 at 3.87 and 2 at 3.91 Å), 5 K at 3.89 to 4.74 Å, 4 Cd (2 at 4.02 and 2 at 4.21 Å) and 2 Rb at 4.22 Å", "K": "4 Pb (1 at 3.82, 1 at 3.86 and 2 at 3.95 Å), 5 Rb at 3.89 to 4.74 Å, 4 Cd (2 at 3.99 and 2 at 4.30 Å) and 2 K at 4.18 Å", "Cd": "2 Pb at 2.85 Å (176° apart), 2 Cd at 3.33 Å, 4 K (2 at 3.99 and 2 at 4.30 Å) and 4 Rb (2 at 4.02 and 2 at 4.21 Å)", "Pb": "2 Cd at 2.85 Å (71° apart), 4 K (1 at 3.82, 1 at 3.86 and 2 at 3.95 Å) and 4 Rb (1 at 3.85, 1 at 3.87 and 2 at 3.91 Å)"}, "lowest_mixture_of_other_formulas": [{"formula": "K2CdPb", "space_group": "Cmcm", "share_of_atoms": 0.5, "formation_energy_eV_per_atom": -0.276, "structure_is_from": "the Materials Project"}, {"formula": "Rb2CdPb", "space_group": "Cmcm", "share_of_atoms": 0.5, "formation_energy_eV_per_atom": -0.262, "structure_is_by_analogy": true}], "energy_above_that_mixture_meV_per_atom": 3}, "structure": {"cell": {"a": 6.658, "b": 8.728, "c": 11.29}, "sites": [["Rb", "4b", 0.25, 0.1485, 0], ["K", "4b", 0.25, 0.1447, 0.3443], ["Cd", "4a", 0, 0, 0.6769], ["Pb", "4b", 0.25, 0.2654, 0.6691]], "relaxed_in": "r²SCAN", "before_relaxation": {"source": "a calculated one, made by putting other elements into a structure from the Materials Project or the Crystallography Open Database and relaxing it with the learned potential PET-OMat", "space_group": "Ama2", "cell": {"a": 6.777, "b": 8.877, "c": 11.377}, "sites": [["Rb", "4b", 0.25, 0.1489, 0], ["K", "4b", 0.25, 0.1447, 0.3501], ["Cd", "4a", 0, 0, 0.6788], ["Pb", "4b", 0.25, 0.2663, 0.6711]]}}, "notes_on_the_results": {"notes": ["With a gap as narrow as this crystal's, r²SCAN can put the wrong valley lowest, as it does in Ge.", "No moments survive from a start with parallel spins.", "The band gap is indirect, from the zone-boundary point k = (0, 0, 1) to a point near k = (0, 0.09, 0). The least direct gap lies at the zone-boundary point k = (0, 0, 1). Here k is in the reciprocal axes of the conventional cell.", "Spin–orbit coupling changes the gap by at most a third, and on average narrows the direct gaps by under a third of the least one, so the bands are taken not to be inverted by it."]}, "run_times": {"relaxation_and_ground_state": ["The learned potential PET-MAD, first guess at the structure, which DFT may not use (8 atoms): 9 s on 4 vCPUs (Intel Xeon).", "Our DFT code, r²SCAN single point, 5 runs (8 atoms): from 12 s (36 k-points) to 33 s (192 k-points) on 4 vCPUs (Intel Xeon), summing to 1.8 min.", "Our DFT code, r²SCAN relaxation (8 atoms, 72 k-points, 5 steps): 40 s on 4 vCPUs (Intel Xeon).", "Our DFT code, r²SCAN relaxation (8 atoms, 144 k-points, 4 steps): 23 s on 16 vCPUs (Intel Xeon).", "Our DFT code, r²SCAN single point with band energies (8 atoms, 72 k-points, bands at 86 k-points): 21 s on 16 vCPUs (Intel Xeon).", "Our DFT code, r²SCAN single point with band energies, 2 runs (8 atoms, 72 k-points): 20 s (bands at 12 k-points) and 30 s (bands at 20 k-points) on 4 vCPUs (Intel Xeon).", "Our DFT code, r²SCAN+SOC single point with band energies, 2 runs (8 atoms, 36 k-points): 18 s (bands at 13 k-points) and 25 s (with a search for the band edges over many further k-points) on 16 vCPUs (Intel Xeon).", "Together these used 37 vCPU-minutes."]}}